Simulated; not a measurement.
{"formula": "Ca3SeS2", "space_group": "P-3m1", "property": "self-trapping of a carrier as a small polaron", "of": {"carrier": "electron"}, "method": {"name": "r²SCAN supercell at one k-point, searched from several distortions in PBEsol, with the carrier's self-interaction avoided by taking its energy from an orbital of the distorted, neutral cell and its forces from a run with a twentieth of it", "program": "VASP 6.6.1, with our DFT code for the permittivities", "known_error": "In 34 cases in oxides and halides, of which only three were free holes, it agreed with measurement on whether a carrier traps itself."}, "notes": ["A starting distortion around a single atom was calculated for Ca, and for no other element.", "The remaining notes are on the crystal's structure and ground state.", "The gap in r²SCAN is typically 20 to 30% too narrow, by our tests."], "values": {"trapping_energy_eV": 0.0}, "structure": {"cell": {"a": 4.083, "c": 10.008}, "sites": [["Ca", "1a", 0, 0, 0], ["Ca", "2d", "1/3", "2/3", 0.3255], ["Se", "1b", 0, 0, 0.5], ["S", "2d", "1/3", "2/3", 0.8372]], "relaxed_in": "r²SCAN", "starting_structure": "a calculated one from the Open Quantum Materials Database"}, "ground_state": {"method": "r²SCAN", "program": "our DFT code", "energy_above_hull_meV_per_atom": 7, "magnetic_order": "none"}, "notes_on_the_results": {"notes": ["The supercell has 54 atoms, and its images lie 12.2 Å apart. In that cell, at one mean-value k-point, away from Γ, VASP relaxed three starting distortions with PBEsol, in which none bound the electron, and then the likeliest of them with r²SCAN. In r²SCAN, at that k-point, the undistorted cell's lowest empty orbital is 95% on Ca and 5% on Se, counting only what lies within spheres about the atoms, which would miss much of it if it is s-like.", "No self-trapped electron was found. From the likeliest starting structure it spread too far to count as localised in both functionals, even when the forces that it exerts on the atoms were artificially increased. So the trapping energy is given as 0. A large polaron, wider than the cell, isn't ruled out."]}, "run_times": {"this_property": ["Our DFT code, r²SCAN single point (6 atoms, 72 k-points): 5 s on 4 vCPUs (Intel Xeon).", "Our DFT code, r²SCAN DFPT Γ-point phonons, permittivity and Born charges with their ground state (6 atoms, 72 k-points, further k-points of its own for the field's response): 41 s on 4 vCPUs (Intel Xeon)."]}}